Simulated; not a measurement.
{"formula": "TaON", "space_group": "P2_1/c", "property": "point defect", "of": {"defect": "W on Ta's site"}, "method": {"name": "HSE06 supercell at one k-point, with the atoms relaxed from where r²SCAN left them after a search in PBEsol, and corrected for its size, with r²SCAN's changes of energy in a larger supercell of 192 atoms", "program": "VASP 6.6.1, with our DFT code for the band gap and the permittivities, and pydefect 0.10.1 for the correction", "known_error": "Twenty donors' levels were 0.13 eV from measured ones on average, but the eight deeper than 0.1 eV were 0.3 off and the worst 1.2; those tests had no larger supercell and no relaxation in the hybrid."}, "notes": ["Charges from +1 to −1 were calculated, in a supercell of 96 atoms whose images lie 10.4 Å apart. There, at one mean-value k-point, away from Γ, VASP relaxed 20 defect structures with PBEsol, and then, with r²SCAN, the best at each charge that the defect held. A relaxation stops, often at its first step in the second functional, once it is predicted to gain under 4 meV more in the first or 8 meV in the second, and that gain is counted. One that runs out of steps may have up to 50 meV left. The size correction (after Kumagai and Oba) uses a static permittivity of 19 to 33 by axis.", "Where W has a partly filled d or f shell, its levels are less sure, since its starting structures and spins come from semilocal functionals, and a hybrid too can misplace such a shell.", "Each charge's spin was chosen at a k-point that splits degenerate levels, and in PBEsol unless another came close there, so a higher one may be the true one. Only the nearest neighbours are listed, so longer bonds may be left out.", "In such a compound of Ta, HSE06's gap may be too wide as well as too narrow, and the levels' depths err with it.", "Spin–orbit coupling is left out, though it is strong in the 5d shell of W, so any level or spin that involves that shell is less sure.", "The remaining notes are on the crystal's structure and ground state.", "The gap in r²SCAN is typically 20 to 30% too narrow, by our tests."], "caution": "Some of these results are doubtful; see the notes after them.", "structure": {"cell": {"a": 4.972, "b": 5.035, "c": 5.186, "beta": 99.64}, "sites": [["Ta", "4e", 0.207, 0.0453, 0.2839], ["O", "4e", 0.4378, 0.1742, 0.653], ["N", "4e", 0.0557, 0.744, 0.5211]], "relaxed_in": "r²SCAN", "starting_structure": "a measured one from the Crystallography Open Database"}, "values": {"host_band_gap_eV": 3.15, "stable_charges": [1, 0, -1], "transition_levels": [{"charges": "+1/0", "above_valence_band_eV": 2.38, "below_conduction_band_eV": 0.77}, {"charges": "0/-1", "above_valence_band_eV": 2.79, "below_conduction_band_eV": 0.36}], "capture_of_a_carrier": {"charge_before": 0, "captures": "hole", "zero_phonon_line_eV": 2.38, "relaxation_energy_eV": 0.49, "mean_phonon_energy_meV": 83, "huang_rhys_factor": 5.8, "classical_barrier_to_nonradiative_capture_eV": 1.85, "emission_peak_if_radiative_eV": 1.89, "emission_width_at_300_K_eV": 0.49}}, "ground_state": {"method": "r²SCAN", "program": "our DFT code", "energy_above_hull_meV_per_atom": 0, "magnetic_order": "none"}, "notes_on_the_results": {"notes": ["VASP then relaxed the perfect cell and four of the defect's structures in HSE06, on the same lattice. The perfect cell's atoms moved by up to 0.01 Å, which gained 0.03 eV, and the defect's structures were given the same moves beforehand. The valence-band top is the perfect cell's highest level, moved by r²SCAN's step from its k-point to the true top. The gap of 3.15 eV is HSE06's by our DFT code on r²SCAN's structure, plus the 0.03 eV by which relaxing widened it at the cell's k-point. These values leave out spin–orbit coupling, which hardly changes the ground state's gap.", "With r²SCAN, VASP also relaxed the states that are stable or nearly so in a larger supercell, of 192 atoms whose images lie 13.1 Å apart, and corrected them likewise. That changed their energies by 0.00 eV at +1, +0.01 eV at 0 and +0.03 eV at −1. HSE06 wasn't run in that cell, and its energies at those charges are given the same changes.", "As the Fermi level rises through the gap, the defect's charge goes from +1 to 0, then −1. (+1/0) lies 2.38 eV above the valence-band top and 0.77 eV below the conduction-band bottom. (0/−1) lies 2.79 eV above the valence-band top and 0.36 eV below the conduction-band bottom.", "Counting from the valence-band top, the study from r²SCAN's energies, in HSE06's gap of 3.12 eV on r²SCAN's structure, has (+1/0) at 2.47 eV; (0/−1) unsettled at 2.80 eV. That study's energy at a charge of 0 isn't plain r²SCAN's, whose self-interaction tends to spread a carrier. The trapped electron's energy is taken from its orbital, as calculated in the same structure without that carrier.", "At a charge of +1, it has 3 O at 1.96 to 2.14 Å and 4 N at 1.97 to 2.12 Å, where Ta had 3 O at 2.01 to 2.16 Å and 4 N at 2.05 to 2.17 Å. At a charge of 0, with one unpaired electron and 78% of the atoms' spin on one W, it has 3 O at 1.99 to 2.11 Å and 4 N at 2.05 to 2.14 Å, where Ta had 3 O at 2.01 to 2.16 Å and 4 N at 2.05 to 2.17 Å. At a charge of −1, with two unpaired electrons and 78% of the atoms' spin on one W, it has 3 O at 2.08 to 2.12 Å and 4 N at 2.10 to 2.14 Å, where Ta had 3 O at 2.01 to 2.16 Å and 4 N at 2.05 to 2.17 Å.", "The defect's own relaxation in HSE06 gained 0.01 eV at +1, 0.01 eV at 0 and 0.03 eV at −1. With self-interaction taken out, the study in r²SCAN traps an electron 0.65 eV from the conduction-band bottom, at a charge of 0. Methods can differ by half an eV or more on such a carrier, even on one structure.", "At a charge of 0 the defect can capture a hole from the valence-band top, which frees 2.38 eV. The atoms then move, by 1.2 amu^½ Å in mass-weighted distance, and give 0.49 eV to phonons, so the emission peaks at 1.89 eV. Of that relaxation, 0.18 eV is the correction for the cell's size, mostly for the ions' polarisation beyond it. The motion and its forces are only those within the cell. By the forces that set off that motion, the phonons' mean energy is 83 meV, and so the Huang–Rhys factor is 5.8. That makes the band 0.47 eV wide at half its height in the cold, and 0.49 eV at 300 K. The two states' parabolas cross 1.8 eV up, which is the classical barrier to capture without light. Any error in HSE06's gap passes into these energies. Stiff modes rule the phonons' mean energy, so the Huang–Rhys factor is a lower bound. This isn't the light of a transition within W's own d or f shells, which wasn't calculated. In our one test, HSE06 put the emission of C in GaN 0.6 eV too low.", "The remaining notes are on the crystal's structure and ground state.", "Only estimates put some other structures of this formula higher, so one may still be lower. They rest partly on a stored DFT result in ABINIT's r²SCAN, shifted by a fit to the scale of our DFT code's r²SCAN, and partly on a structure that a learned potential relaxed, and DFT didn't."]}, "run_times": {"this_property": ["Our DFT code, r²SCAN single point (12 atoms, 80 k-points): 8 s on 4 vCPUs (AMD EPYC).", "Our DFT code, HSE06 single point with band energies (12 atoms, 80 k-points, bands at 5 k-points): 49 s on 16 vCPUs (AMD EPYC).", "Our DFT code, r²SCAN single point with band energies (12 atoms, 160 k-points, bands at 4 k-points): 14 s on 4 vCPUs (AMD EPYC).", "Our DFT code, r²SCAN DFPT Γ-point phonons, permittivity and Born charges with their ground state (12 atoms, 120 k-points, further k-points of its own for the field's response): 18 s on 16 vCPUs (AMD EPYC).", "pydefect, finite-size charge corrections, 33 runs: 2 to 4 s each on 4 vCPUs, summing to 97 s.", "Its runs, timed or not, include those on the perfect crystal, and the semilocal search for the defect's structures."]}}